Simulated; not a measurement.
{"formula": "Sr6Mg7H26", "space_group": "C2/m", "property": "electric field gradients and quadrupole couplings", "method": {"name": "r²SCAN", "program": "dft", "known_error": "In our tests on 74 crystals, 83 quadrupole couplings of various elements lay typically 10% from the measured ones, and within 25% four times in five, though small ones can be far off."}, "notes": ["The gradients are for atoms at rest. Vzz is the tensor's principal value of largest size. A coupling is the size of eQVzz/h, for the isotope's tabulated quadrupole moment Q (Stone, IAEA, INDC(NDS)-0833, 2021). A site's number counts its element's sites in the structure's order.", "Our tests had no ²H.", "The remaining notes are on the crystal's structure and ground state.", "The measured crystal that matches it was made under high pressure, and may be only metastable at normal pressure.", "The gap in r²SCAN is typically 20 to 30% too narrow, by our tests."], "structure": {"cell": {"a": 18.14, "b": 5.618, "c": 11.55, "beta": 128.45}, "sites": [["Sr", "4i", 0.1443, 0, 0.4064], ["Sr", "4i", 0.1598, 0, 0.9018], ["Sr", "4i", 0.3512, 0, 0.8455], ["Mg", "2a", 0, 0, 0], ["Mg", "4h", 0, 0.2441, 0.5], ["Mg", "4i", 0.2783, 0, 0.2901], ["Mg", "4i", 0.4844, 0, 0.2207], ["H", "4i", 0.0931, 0, 0.5771], ["H", "4i", 0.1291, 0, 0.1684], ["H", "4i", 0.3503, 0, 0.0764], ["H", "4i", 0.3849, 0, 0.6708], ["H", "4i", 0.4122, 0, 0.4231], ["H", "8j", 0.0124, 0.2264, 0.6789], ["H", "8j", 0.0263, 0.2535, 0.9162], ["H", "8j", 0.2452, 0.2588, 0.6193], ["H", "8j", 0.2483, 0.2662, 0.8537]], "relaxed_in": "r²SCAN", "starting_structure": "a measured one, of the deuterated compound, from the Crystallography Open Database"}, "values": {"sites": {"Sr1": {"Vzz_1e21_V_per_m2": -1.75, "asymmetry": 0.33, "isotope": "87Sr", "quadrupole_coupling_size_MHz": 12.9, "highest_NQR_line_MHz": 2.13}, "Sr2": {"Vzz_1e21_V_per_m2": 1.93, "asymmetry": 0.07, "isotope": "87Sr", "quadrupole_coupling_size_MHz": 14.3, "highest_NQR_line_MHz": 2.38}, "Sr3": {"Vzz_1e21_V_per_m2": -4.83, "asymmetry": 0.06, "isotope": "87Sr", "quadrupole_coupling_size_MHz": 35.6, "highest_NQR_line_MHz": 5.93}, "Mg1": {"Vzz_1e21_V_per_m2": -0.72, "asymmetry": 0.64, "Vzz_axis": "towards a neighbouring H", "isotope": "25Mg", "quadrupole_coupling_size_MHz": 3.48, "highest_NQR_line_MHz": 0.976}, "Mg2": {"Vzz_1e21_V_per_m2": -0.63, "asymmetry": 0.48, "Vzz_axis": "along b", "isotope": "25Mg", "quadrupole_coupling_size_MHz": 3.02, "highest_NQR_line_MHz": 0.869}, "Mg3": {"Vzz_1e21_V_per_m2": 1.26, "asymmetry": 0.12, "Vzz_axis": "towards a neighbouring H", "isotope": "25Mg", "quadrupole_coupling_size_MHz": 6.08, "highest_NQR_line_MHz": 1.82}, "Mg4": {"Vzz_1e21_V_per_m2": -1.59, "asymmetry": 0.56, "Vzz_axis": "towards a neighbouring H", "isotope": "25Mg", "quadrupole_coupling_size_MHz": 7.66, "highest_NQR_line_MHz": 2.18}, "H1": {"Vzz_1e21_V_per_m2": -0.28, "asymmetry": 0.41, "isotope": "2H", "quadrupole_coupling_size_MHz": 0.019, "highest_NQR_line_MHz": 0.016}, "H2": {"Vzz_1e21_V_per_m2": 0.45, "asymmetry": 0.14, "isotope": "2H", "quadrupole_coupling_size_MHz": 0.031, "highest_NQR_line_MHz": 0.024}, "H3": {"Vzz_1e21_V_per_m2": 0.36, "asymmetry": 0.11, "isotope": "2H", "quadrupole_coupling_size_MHz": 0.025, "highest_NQR_line_MHz": 0.02}, "H4": {"Vzz_1e21_V_per_m2": 0.33, "asymmetry": 0.21, "isotope": "2H", "quadrupole_coupling_size_MHz": 0.023, "highest_NQR_line_MHz": 0.018}, "H5": {"Vzz_1e21_V_per_m2": -0.59, "asymmetry": 0.7, "isotope": "2H", "quadrupole_coupling_size_MHz": 0.041, "highest_NQR_line_MHz": 0.038}, "H6": {"Vzz_1e21_V_per_m2": 0.4, "asymmetry": 0.4, "isotope": "2H", "quadrupole_coupling_size_MHz": 0.028, "highest_NQR_line_MHz": 0.024}, "H7": {"Vzz_1e21_V_per_m2": 0.52, "asymmetry": 0.15, "isotope": "2H", "quadrupole_coupling_size_MHz": 0.036, "highest_NQR_line_MHz": 0.028}, "H8": {"Vzz_1e21_V_per_m2": 0.32, "asymmetry": 0.06, "isotope": "2H", "quadrupole_coupling_size_MHz": 0.022, "highest_NQR_line_MHz": 0.017}, "H9": {"Vzz_1e21_V_per_m2": 0.29, "asymmetry": 0.36, "isotope": "2H", "quadrupole_coupling_size_MHz": 0.02, "highest_NQR_line_MHz": 0.017}}}, "ground_state": {"method": "r²SCAN", "program": "dft", "energy_above_hull_meV_per_atom": 3, "magnetic_order": "none"}, "run_times": {"this_property": ["r²SCAN single point with electric field gradients (39 atoms, 80 k-points): 7 s on 16 vCPUs (AMD EPYC)."]}}